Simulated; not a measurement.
{"formula": "MgNi5", "space_group": "Cmmm", "property": "magnetic moments under pressure", "method": {"name": "r²SCAN, from cells of slightly less and more volume with the shape and atoms relaxed, at 0 K", "program": "dft", "known_error": "In our tests of r²SCAN on three strongly magnetic metals, the net moment's fall with pressure was within 12% of the measured one in two of them, but three times too small in YFe₂, and in 29 crystals whose d ln m/d ln V was 1 or more, another meta-GGA found no magnetic order in half, and typically differed by a factor of two in the rest."}, "notes": ["The remaining notes are on the crystal's structure and ground state.", "r²SCAN can give a metal moments that are too large, or that the real one lacks, and can choose the wrong order."], "structure": {"cell": {"a": 3.565, "b": 10.744, "c": 3.55}, "sites": [["Mg", "2a", 0, 0, 0], ["Ni", "2c", 0.5, 0, 0.5], ["Ni", "4i", 0, 0.3274, 0], ["Ni", "4j", 0, 0.173, 0.5]], "relaxed_in": "r²SCAN", "starting_structure": "a calculated one from the Open Quantum Materials Database"}, "values": {"log_moment_slope_with_log_volume": 1.02, "hydrostatic_bulk_modulus_GPa": 166}, "ground_state": {"method": "r²SCAN", "program": "dft", "energy_above_hull_meV_per_atom": 72, "magnetic_order": "ferromagnetic"}, "notes_on_the_results": {"notes": ["With 2% less and more volume (steps of 0.02 in ln V), and the shape and atoms relaxed, in the same magnetic order, the pressure changes by +3.47 and −3.16 GPa, which is a bulk modulus of 166 GPa. Each 1% of volume changes a by 0.32%, b by 0.33% and c by 0.36%.", "The integral of the spin density's size, which is 0.63 μB per atom, changes by −2.10% when squeezed and by +2.00% when stretched, so d ln m/d ln V is 1.02. The net moment changes by −0.047 and +0.043 μB per formula unit."]}, "run_times": {"this_property": ["r²SCAN relaxation in a fixed cell, 6 runs (6 atoms, 1,344 k-points, spin-polarised): from 10 s to 34 s (both of those: 3 steps) on 16 vCPUs, summing to 1.9 min."]}}